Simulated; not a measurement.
{"formula": "CoBiAs", "space_group": "P2_1/c", "property": "orbital make-up of the electronic states", "method": {"name": "r²SCAN, with Löwdin's projections of the states", "program": "our DFT code", "known_error": "In our tests on 61 crystals, our DFT code and VASP agreed within 0.05 eV on a centre and 1 point on a share nine times in ten, but another choice of orbitals often changes a share by 10 to 60% of itself, and typically moves a centre by 0.1 eV, or by 0.3 for an early metal's d and 0.7 for a metal's p."}, "notes": ["Our DFT code projects the states on free atoms' orbitals, made orthogonal by Löwdin's method, and our own script averages over energy, so counts and shares are approximate.", "A shell's centre is the mean energy of the middle 80% of its filled states, over all its element's atoms, and its marks are the means around their 10% and 90% points. Its count includes its share of the bonds, so a formally empty shell has one too.", "Energies are from the Fermi level, and states are counted down to −12 eV, or −17 for Bi 6s, Bi 6p, As 4s and As 4p. A shell may have gaps between its marks, so its centre is a mean and needn't be a level. Weight in a distant band can pull a mark far out, and the centre too.", "Densities of states are of both spins, and are converged to about 5%, except beside narrow peaks and in dips. Those at the Fermi level are averaged over about 0.1 eV, so beside a steep edge they take in its tail.", "The rest of the states lies in shells that aren't named, such as most elements' outer s, or in no orbital, as between the atoms. Most metals' empty p shells aren't projected on, so their neighbours' counts and shares take in part of that weight.", "These states are calculated without spin–orbit coupling, which would split Bi 6p.", "The remaining notes are on the crystal's structure and ground state.", "r²SCAN puts the magnetic metals Cr, Fe and Co too low in energy beside many of their compounds, so one that has been made can seem unstable, most of all where that element is among its competing phases."], "values": {"filled_shells": {"Co 3d": {"electrons_per_atom": 8.0, "centre_eV": -1.86, "lower_mark_eV": -3.7, "upper_mark_eV": -0.9}, "Bi 6s": {"electrons_per_atom": 1.8, "centre_eV": -11.04, "lower_mark_eV": -13.1, "upper_mark_eV": -6.7}, "Bi 6p": {"electrons_per_atom": 3.1, "centre_eV": -3.22, "lower_mark_eV": -7.9, "upper_mark_eV": -0.8}, "As 4s": {"electrons_per_atom": 1.7, "centre_eV": -11.25, "lower_mark_eV": -13.1, "upper_mark_eV": -6.9}, "As 4p": {"electrons_per_atom": 3.5, "centre_eV": -3.63, "lower_mark_eV": -6.7, "upper_mark_eV": -1.2}}, "states_at_the_fermi_level_per_eV_per_atom": 0.1, "mean_states_per_eV_per_atom_in_ranges_from_the_fermi_level": {"−1.5 to 0 eV": 0.89, "−0.3 to 0 eV": 0.11, "0 to 0.3 eV": 0.25, "0 to 1.5 eV": 0.47}, "shares_at_the_fermi_level_percent": {"Co 3d": 45, "Bi 6p": 22, "As 4p": 22, "As 4s": 4, "Bi 6s": 3, "the rest": 3}, "states_at_the_fermi_level_per_eV_per_atom_of_its_element": {"Co 3d": 0.14, "Bi 6s": 0.01, "Bi 6p": 0.067, "As 4s": 0.013, "As 4p": 0.067}}, "structure": {"cell": {"a": 6.342, "b": 6.241, "c": 6.354, "beta": 115.8}, "sites": [["Co", "4e", 0.2008, 0.0179, 0.2033], ["Bi", "4e", 0.3474, 0.6332, 0.1383], ["As", "4e", 0.144, 0.1462, 0.839]], "relaxed_in": "r²SCAN", "starting_structure": "a calculated one from the Alexandria database"}, "ground_state": {"method": "r²SCAN", "program": "our DFT code", "energy_above_hull_meV_per_atom": 84, "magnetic_order": "none"}, "notes_on_the_results": {"notes": ["Within 1.5 eV of the Fermi level the density of states, per eV and atom and averaged over about 0.1 eV, is highest (1.61) at −1.10 eV. It stays above half of that from −2.53 to −0.68 eV, which reaches beyond those 1.5 eV. Within 1.5 eV of the Fermi level it is lowest (0.089) at −0.05 eV."]}, "run_times": {"this_property": ["Our DFT code, r²SCAN single point with density of states (12 atoms, 6×6×6 k-mesh, 1,584-point k-mesh for the density of states): 71 s on 16 vCPUs (AMD EPYC)."]}}